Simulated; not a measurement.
{"material": "Cr₃Ga on AlN(10-10)", "family": "contacts to nitride semiconductors", "design": {"semiconductor": "AlN", "face": "(10-10)", "contact": "Cr3Ga"}, "name": "Cr₃Ga on AlN(10-10)", "semiconductor": "AlN", "semiconductor_face": "(10-10)", "contact": "Cr3Ga", "contact_structure": "relaxed from COD 1524415", "contact_space_group": "Pm-3n", "spin": "none, so any magnetic order is left out", "terminating_element": null, "segregated_element": null, "method": "Periodic cells of alternating semiconductor and contact, each with two interfaces and its own orientation of the contact, which takes the strain. The learned potential PET-MAD chose each cell's endings and arrangement. Our DFT code then relaxed all but the semiconductor's middle in r²SCAN (PAW, 480 eV). A barrier joins r²SCAN's Fermi level to the bulk's HSE06 band edges through the electrostatic potential in that middle, with spin–orbit coupling in the valence edge. It and the interface energy are means of the cell's two interfaces. The interface energy is against the bulk semiconductor and the strained contact, whose strain energy is the learned potential's, at the chemical potentials given, which are in the middle of any range that is left free, and against the pure element for any added atoms. That with no reservoir has each cell at the potentials that favour it least, of those that the two crystals allow. A relaxation has settled once its forces are under 0.12 eV/Å and the next step promises under 0.03 eV, or once they are under 0.35 eV/Å and two steps have gained under 0.03 eV.", "check_against_measurements": {"summary": "This method failed its comparison with measurements on such contacts. Against published electron barriers of 13 contacts on GaN and AlN, it was 1.16 eV off (root mean square), though studies of n-type and p-type layers differ by more than that among themselves. Within one study, the difference between two contacts was 1.00 eV off, which is worse than the 0.42 eV of predicting none. AlGaN₂, BN, most compounds and interface energies are unchecked. That comparison came before the search was made to favour stoichiometric faces, and a rerun of most of its cases was still worse than predicting none. The calculated gaps of GaN and AlN are 3.15 and 5.61 eV, against a measured 3.43 (Liu et al., MRS Proceedings) and 6.02 (Physical Review B 82, 075208, 2010). So these values are this method's, and aren't known to be a real contact's.", "properties": {}}, "notes": ["with one cell, the barrier is that of the arrangement found, and another search could give a different one", "every interface is clean and at 0 K; the search lets the outer 3 to 4 Å of each crystal mix, which for a reactive metal can take up most or all of the contact, as that may be only 11 Å thick", "the search is short and can miss the lowest arrangement, and the barriers have no image lowering or band bending", "the k-mesh is shifted to leave out the zone's centre, so states at a band's very edge aren't sampled; a negative barrier means that the Fermi level lies in the band, and its size is rough", "VASP supplied the band edges' small steps from the k-mesh to the true extrema, and the spin–orbit shift", "in choosing the cells, any more or less N than a stoichiometric face has was priced at whichever end of the semiconductor's range of chemical potentials favours it least"], "electron_barrier_eV": 2.75, "hole_barrier_eV": 2.85, "hse06_band_gap_eV": 5.61, "interface_energy_J_per_m2": 3.1, "interface_energy_with_no_reservoir_J_per_m2": 3.11, "values_are": "means over the cells", "cells_without_a_result": 0, "barrier_standard_error_eV": 0.27, "barrier_standard_error_is": "from the 0.27 eV by which such a contact's cells usually scatter", "chemical_potentials_against_the_elements_eV": {"Al": -1.63, "N": -1.63, "Cr": -0.03, "Ga": -0.1}, "cells": [{"contact_face": "(100)", "contact_strains_percent": [3.0, -3.5], "area_angstrom2": 61.8, "formula": "Al72Cr60Ga21N72", "electron_barrier_eV": 2.75, "hole_barrier_eV": 2.85, "interface_energy_J_per_m2": 3.1, "k_mesh": [4, 4, 1], "largest_force_eV_per_angstrom": 0.074, "relaxation_settled": true, "thickest_mixed_layer_angstrom": 0.0, "contact_atoms": 81, "contact_atoms_over_3.6_angstrom_from_the_semiconductors": 61, "structure_from_the_learned_potential": {"lattice_angstrom": [[-6.212, 0.0, 0.0], [-3.106, -9.947, 0.0], [1.56, 0.836, 40.385]], "species": ["Ga", "Cr", "Ga", "Cr", "Cr", "Ga", "Cr", "Cr", "Cr", "Cr", "Cr", "Cr", "Cr", "Cr", "Ga", "Cr", "Cr", "Ga", "Cr", "Cr", "Ga", "N", "N", "N", "Al", "Al", "Al", "Al", "N", "Al", "Al", "Al", "Al", "N", "N", "N", "N", "N", "N", "N", "N", "Al", "Al", "Al", "Al", "N", "Al", "Al", "N", "N", "N", "Al", "Al", "Al", "N", "Al", "N", "Al", "N", "Al", "N", "Al", "N", "Al", "N", "Al", "N", "Al", "N", "Al", "N", "Al", "N", "Al", "N", "Al", "N", "Al", "N", "Al", "N", "Al", "N", "Al", "N", "Al", "N", "Al", "N", "Al", "N", "Al", "N", "Al", "N", "Al", "N", "Al", "N", "Al", "N", "Al", "N", "Al", "N", "Al", "N", "Al", "N", "Al", "N", "Al", "N", "Al", "N", "Al", "N", "Al", "N", "Al", "N", "Al", "N", "Al", "N", "Al", "N", "Al", "N", "Al", "N", "Al", "N", "Al", "Al", "N", "N", "N", "Al", "Al", "N", "Al", "Al", "Al", "Al", "N", "N", "N", "N", "N", "N", "N", "N", "Al", "Al", "Al", "Al", "N", "Al", "Al", "Al", "Al", "N", "N", "N", "Ga", "Cr", "Cr", "Ga", "Cr", "Cr", "Ga", "Cr", "Cr", "Cr", "Cr", "Cr", "Cr", "Cr", "Cr", "Ga", "Cr", "Cr", "Ga", "Cr", "Ga", "Cr", "Cr", "Cr", "Cr", "Cr", "Cr", "Ga", "Ga", "Ga", "Cr", "Cr", "Cr", "Cr", "Cr", "Cr", "Cr", "Cr", "Cr", "Ga", "Ga", "Ga", "Cr", "Cr", "Cr", "Cr", "Cr", "Cr", "Cr", "Cr", "Cr", "Ga", "Ga", "Ga", "Cr", "Cr", "Cr", "Cr", "Cr", "Cr"], "cartesian_positions_angstrom": [[-3.233, -0.256, -15.716], [-8.687, -9.341, -15.71], [-6.36, -3.509, -15.692], [-0.901, -1.075, -15.692], [-3.981, -4.374, -15.668], [-3.231, -6.864, -15.649], [-2.49, -2.713, -15.626], [-5.582, -6.031, -15.57], [-7.1, -7.684, -15.552], [-4.867, -8.475, -14.471], [-4.804, -1.894, -14.412], [-7.832, -5.227, -14.39], [-5.552, -4.432, -13.628], [-7.148, -9.354, -13.6], [-0.251, -0.174, -13.518], [-3.87, -5.975, -13.414], [-2.626, -7.722, -13.338], [-3.184, -3.535, -13.325], [-2.752, -1.092, -13.331], [-6.647, -2.666, -13.121], [-6.325, -6.924, -13.077], [-3.13, -6.877, -11.416], [-3.058, -1.817, -11.301], [-6.229, -1.965, -11.258], [-6.199, -4.931, -11.154], [-3.121, -4.987, -11.15], [-6.217, -9.882, -11.124], [-6.191, -0.048, -11.115], [-6.23, -6.81, -11.085], [-4.624, -2.477, -10.398], [-4.647, -7.448, -10.36], [-7.802, -7.443, -10.349], [-1.574, -2.48, -10.334], [-1.578, -4.375, -10.306], [-4.635, -9.334, -10.29], [-4.635, -4.362, -10.26], [-7.781, -9.339, -10.26], [-4.651, -1.89, -8.574], [-4.643, -6.867, -8.551], [-7.793, -6.864, -8.548], [-1.556, -1.888, -8.545], [-7.772, -4.97, -8.491], [-1.552, 0.009, -8.483], [-4.654, -4.969, -8.479], [-4.657, 0.0, -8.468], [-6.216, -4.379, -7.622], [-6.215, -7.443, -7.642], [-6.205, -2.479, -7.641], [-6.21, -9.342, -7.616], [-3.104, -4.372, -7.608], [-3.107, -9.354, -7.607], [-3.109, -2.477, -7.629], [-3.111, -7.455, -7.616], [-3.105, -4.962, -5.813], [-3.107, -6.86, -5.833], [-6.213, -4.96, -5.818], [-6.212, -6.86, -5.847], [-3.106, -9.94, -5.812], [-6.21, -1.89, -5.846], [-6.211, -9.932, -5.815], [-3.107, -1.884, -5.841], [-4.659, -7.446, -4.931], [-4.659, -9.345, -4.931], [-7.765, -7.446, -4.931], [-7.765, -9.345, -4.931], [-1.553, -2.472, -4.931], [-1.553, -4.371, -4.931], [-4.659, -2.472, -4.931], [-4.659, -4.371, -4.931], [-1.553, -4.959, -3.138], [-7.765, -6.858, -3.138], [-4.659, -4.959, -3.138], [-4.659, -6.858, -3.138], [-7.765, -9.932, -3.138], [-4.659, -1.885, -3.138], [-4.659, -9.932, -3.138], [-1.553, -1.885, -3.138], [-3.106, -7.446, -2.242], [-3.106, -9.345, -2.242], [-6.212, -7.446, -2.242], [-6.212, -9.345, -2.242], [-6.212, -2.472, -2.242], [-6.212, -4.371, -2.242], [-3.106, -2.472, -2.242], [-3.106, -4.371, -2.242], [-6.212, -4.959, -0.448], [-6.212, -6.858, -0.448], [-3.106, -4.959, -0.448], [-3.106, -6.858, -0.448], [-6.212, -9.932, -0.448], [-3.106, -1.885, -0.448], [-3.106, -9.932, -0.448], [-6.212, -1.885, -0.448], [-7.765, -7.446, 0.448], [-7.765, -9.345, 0.448], [-4.659, -7.446, 0.448], [-4.659, -9.345, 0.448], [-4.659, -2.472, 0.448], [-4.659, -4.371, 0.448], [-1.553, -2.472, 0.448], [-1.553, -4.371, 0.448], [-4.659, -4.959, 2.242], [-4.659, -6.858, 2.242], [-1.553, -4.959, 2.242], [-7.765, -6.858, 2.242], [-4.659, -9.932, 2.242], [-1.553, -1.885, 2.242], [-7.765, -9.932, 2.242], [-4.659, -1.885, 2.242], [-6.212, -7.446, 3.138], [-6.212, -9.345, 3.138], [-3.106, -7.446, 3.138], [-3.106, -9.345, 3.138], [-3.106, -2.472, 3.138], [-3.106, -4.371, 3.138], [-6.212, -2.472, 3.138], [-6.212, -4.371, 3.138], [-3.106, -4.959, 4.931], [-3.106, -6.858, 4.931], [-6.212, -4.959, 4.931], [-6.212, -6.858, 4.931], [-3.106, -9.932, 4.931], [-6.212, -1.885, 4.931], [-6.212, -9.932, 4.931], [-3.106, -1.885, 4.931], [-4.658, -7.447, 5.813], [-4.66, -9.345, 5.832], [-7.766, -7.446, 5.818], [-7.766, -9.345, 5.846], [-1.553, -2.478, 5.812], [-1.551, -4.376, 5.845], [-4.658, -2.471, 5.815], [-4.66, -4.369, 5.84], [-1.556, 0.008, 7.615], [-4.66, -4.961, 7.629], [-1.552, -1.891, 7.607], [-4.654, -6.856, 7.608], [-4.655, -1.879, 7.616], [-7.756, -4.964, 7.64], [-4.66, 0.02, 7.642], [-7.767, -6.863, 7.622], [-6.208, -2.484, 8.467], [-3.102, -2.475, 8.48], [-6.205, -7.452, 8.479], [-3.111, -7.454, 8.491], [-3.107, -4.372, 8.545], [-3.132, -9.349, 8.548], [-6.194, -9.351, 8.551], [-6.202, -4.374, 8.573], [-6.225, -1.876, 10.261], [-6.185, -6.845, 10.259], [-3.079, -1.87, 10.288], [-3.127, -6.859, 10.306], [-3.122, -4.964, 10.333], [-0.034, 0.02, 10.349], [-3.091, 0.017, 10.36], [-6.173, -4.96, 10.398], [-7.78, -9.292, 11.086], [-1.531, -2.532, 11.11], [-4.66, -2.421, 11.121], [-4.67, -7.47, 11.148], [-7.747, -7.412, 11.157], [-1.567, -4.448, 11.258], [-4.607, -4.302, 11.299], [-4.68, -9.361, 11.418], [-7.872, -9.4, 13.076], [-1.982, -5.141, 13.124], [-4.295, -3.567, 13.333], [-4.73, -6.011, 13.324], [-1.072, -0.249, 13.335], [-5.418, -8.456, 13.414], [-1.791, -2.654, 13.517], [-5.583, -1.882, 13.599], [-7.096, -6.91, 13.627], [-3.166, -7.702, 14.39], [-6.347, -4.372, 14.414], [-3.304, -1.007, 14.462], [-5.541, -0.217, 15.556], [-7.128, -8.508, 15.572], [-4.036, -5.192, 15.627], [-4.778, -9.342, 15.653], [-5.526, -6.85, 15.671], [-2.446, -3.553, 15.692], [-7.904, -5.986, 15.694], [-0.914, -1.871, 15.709], [-4.778, -2.734, 15.718], [-3.229, -1.051, 16.728], [-3.232, -7.673, 16.687], [-6.339, -4.371, 16.777], [-7.116, -6.879, 17.926], [-4.017, -3.565, 17.936], [-0.918, -0.239, 17.919], [-7.892, -9.331, 17.867], [-4.769, -6.026, 17.93], [-1.682, -2.705, 17.95], [-5.54, -8.485, 17.918], [-2.434, -5.171, 17.935], [-5.55, -1.844, 17.932], [-3.241, -1.038, 19.059], [-3.223, -7.686, 19.058], [-6.333, -4.371, 19.068], [-7.132, -8.49, 20.169], [-4.027, -5.185, 20.213], [-0.915, -1.856, 20.196], [-4.785, -9.337, 20.188], [-7.885, -6.023, 20.198], [-4.783, -2.71, 20.195], [-5.54, -0.232, 20.168], [-5.536, -6.864, 20.209], [-2.438, -3.559, 20.204], [-3.23, -1.052, 21.321], [-3.239, -7.669, 21.307], [-6.328, -4.375, 21.342], [-7.13, -6.87, 22.466], [-4.011, -3.567, 22.46], [-0.912, -0.247, 22.45], [-7.896, -9.332, 22.432], [-4.783, -6.022, 22.518], [-1.664, -2.708, 22.463], [-5.551, -8.478, 22.454], [-2.433, -5.172, 22.471], [-5.54, -1.853, 22.453], [-3.236, -1.053, 23.61], [-3.227, -7.684, 23.659], [-6.338, -4.36, 23.692]]}, "structure_relaxed_in_r2scan": {"lattice_angstrom": [[-6.212, 0.0, 0.0], [-3.106, -9.947, 0.0], [1.539, 0.837, 40.441]], "species": ["Ga", "Cr", "Ga", "Cr", "Cr", "Ga", "Cr", "Cr", "Cr", "Cr", "Cr", "Cr", "Cr", "Cr", "Ga", "Cr", "Cr", "Ga", "Cr", "Cr", "Ga", "N", "N", "N", "Al", "Al", "Al", "Al", "N", "Al", "Al", "Al", "Al", "N", "N", "N", "N", "N", "N", "N", "N", "Al", "Al", "Al", "Al", "N", "Al", "Al", "N", "N", "N", "Al", "Al", "Al", "N", "Al", "N", "Al", "N", "Al", "N", "Al", "N", "Al", "N", "Al", "N", "Al", "N", "Al", "N", "Al", "N", "Al", "N", "Al", "N", "Al", "N", "Al", "N", "Al", "N", "Al", "N", "Al", "N", "Al", "N", "Al", "N", "Al", "N", "Al", "N", "Al", "N", "Al", "N", "Al", "N", "Al", "N", "Al", "N", "Al", "N", "Al", "N", "Al", "N", "Al", "N", "Al", "N", "Al", "N", "Al", "N", "Al", "N", "Al", "N", "Al", "N", "Al", "N", "Al", "N", "Al", "N", "Al", "N", "Al", "Al", "N", "N", "N", "Al", "Al", "N", "Al", "Al", "Al", "Al", "N", "N", "N", "N", "N", "N", "N", "N", "Al", "Al", "Al", "Al", "N", "Al", "Al", "Al", "Al", "N", "N", "N", "Ga", "Cr", "Cr", "Ga", "Cr", "Cr", "Ga", "Cr", "Cr", "Cr", "Cr", "Cr", "Cr", "Cr", "Cr", "Ga", "Cr", "Cr", "Ga", "Cr", "Ga", "Cr", "Cr", "Cr", "Cr", "Cr", "Cr", "Ga", "Ga", "Ga", "Cr", "Cr", "Cr", "Cr", "Cr", "Cr", "Cr", "Cr", "Cr", "Ga", "Ga", "Ga", "Cr", "Cr", "Cr", "Cr", "Cr", "Cr", "Cr", "Cr", "Cr", "Ga", "Ga", "Ga", "Cr", "Cr", "Cr", "Cr", "Cr", "Cr"], "cartesian_positions_angstrom": [[-3.162, -0.398, -15.7], [-8.636, -9.481, -15.736], [-6.301, -3.666, -15.696], [-0.835, -1.233, -15.702], [-3.911, -4.542, -15.684], [-3.171, -7.02, -15.638], [-2.426, -2.846, -15.689], [-5.522, -6.185, -15.571], [-7.041, -7.827, -15.573], [-4.822, -8.606, -14.463], [-4.705, -2.038, -14.406], [-7.744, -5.41, -14.448], [-5.476, -4.538, -13.607], [-7.099, -9.407, -13.617], [-0.184, -0.314, -13.548], [-3.866, -6.085, -13.434], [-2.504, -7.886, -13.35], [-3.037, -3.723, -13.431], [-2.773, -1.267, -13.262], [-6.621, -2.795, -13.148], [-6.261, -7.038, -13.051], [-3.123, -6.888, -11.394], [-3.07, -1.779, -11.28], [-6.238, -1.947, -11.29], [-6.179, -4.946, -11.182], [-3.115, -4.997, -11.172], [-6.23, -9.838, -11.156], [-6.187, -0.011, -11.128], [-6.224, -6.824, -11.066], [-4.631, -2.466, -10.42], [-4.639, -7.446, -10.354], [-7.803, -7.436, -10.346], [-1.578, -2.471, -10.36], [-1.567, -4.37, -10.316], [-4.638, -9.327, -10.291], [-4.62, -4.35, -10.261], [-7.787, -9.327, -10.233], [-4.658, -1.887, -8.569], [-4.64, -6.855, -8.535], [-7.792, -6.852, -8.533], [-1.554, -1.885, -8.55], [-7.771, -4.959, -8.514], [-1.554, 0.013, -8.504], [-4.649, -4.956, -8.495], [-4.659, 0.002, -8.476], [-6.214, -4.374, -7.622], [-6.215, -7.437, -7.649], [-6.208, -2.475, -7.651], [-6.208, -9.34, -7.613], [-3.1, -4.365, -7.606], [-3.111, -9.351, -7.602], [-3.11, -2.471, -7.643], [-3.109, -7.45, -7.618], [-3.104, -4.96, -5.822], [-3.107, -6.858, -5.826], [-6.214, -4.96, -5.828], [-6.212, -6.859, -5.841], [-3.108, -9.94, -5.82], [-6.211, -1.891, -5.842], [-6.21, -9.931, -5.824], [-3.107, -1.883, -5.84], [-4.659, -7.446, -4.931], [-4.659, -9.345, -4.931], [-7.765, -7.446, -4.931], [-7.765, -9.345, -4.931], [-1.553, -2.472, -4.931], [-1.553, -4.371, -4.931], [-4.659, -2.472, -4.931], [-4.659, -4.371, -4.931], [-1.553, -4.959, -3.138], [-7.765, -6.858, -3.138], [-4.659, -4.959, -3.138], [-4.659, -6.858, -3.138], [-7.765, -9.932, -3.138], [-4.659, -1.885, -3.138], [-4.659, -9.932, -3.138], [-1.553, -1.885, -3.138], [-3.106, -7.446, -2.242], [-3.106, -9.345, -2.242], [-6.212, -7.446, -2.242], [-6.212, -9.345, -2.242], [-6.212, -2.472, -2.242], [-6.212, -4.371, -2.242], [-3.106, -2.472, -2.242], [-3.106, -4.371, -2.242], [-6.212, -4.959, -0.448], [-6.212, -6.858, -0.448], [-3.106, -4.959, -0.448], [-3.106, -6.858, -0.448], [-6.212, -9.932, -0.448], [-3.106, -1.885, -0.448], [-3.106, -9.932, -0.448], [-6.212, -1.885, -0.448], [-7.765, -7.446, 0.448], [-7.765, -9.345, 0.448], [-4.659, -7.446, 0.448], [-4.659, -9.345, 0.448], [-4.659, -2.472, 0.448], [-4.659, -4.371, 0.448], [-1.553, -2.472, 0.448], [-1.553, -4.371, 0.448], [-4.659, -4.959, 2.242], [-4.659, -6.858, 2.242], [-1.553, -4.959, 2.242], [-7.765, -6.858, 2.242], [-4.659, -9.932, 2.242], [-1.553, -1.885, 2.242], [-7.765, -9.932, 2.242], [-4.659, -1.885, 2.242], [-6.212, -7.446, 3.138], [-6.212, -9.345, 3.138], [-3.106, -7.446, 3.138], [-3.106, -9.345, 3.138], [-3.106, -2.472, 3.138], [-3.106, -4.371, 3.138], [-6.212, -2.472, 3.138], [-6.212, -4.371, 3.138], [-3.106, -4.959, 4.931], [-3.106, -6.858, 4.931], [-6.212, -4.959, 4.931], [-6.212, -6.858, 4.931], [-3.106, -9.932, 4.931], [-6.212, -1.885, 4.931], [-6.212, -9.932, 4.931], [-3.106, -1.885, 4.931], [-4.657, -7.447, 5.822], [-4.66, -9.345, 5.826], [-7.766, -7.446, 5.828], [-7.765, -9.346, 5.84], [-1.555, -2.48, 5.82], [-1.552, -4.378, 5.842], [-4.657, -2.47, 5.824], [-4.66, -4.369, 5.839], [-1.557, 0.01, 7.618], [-4.664, -4.958, 7.642], [-1.559, -1.89, 7.603], [-4.653, -6.852, 7.605], [-4.656, -1.88, 7.613], [-7.761, -4.962, 7.651], [-4.663, 0.022, 7.649], [-7.768, -6.861, 7.621], [-6.213, -2.484, 8.476], [-3.107, -2.474, 8.505], [-6.202, -7.443, 8.494], [-3.112, -7.446, 8.512], [-3.108, -4.372, 8.548], [-3.134, -9.339, 8.533], [-6.195, -9.342, 8.535], [-6.211, -4.374, 8.568], [-6.235, -1.869, 10.235], [-6.173, -6.837, 10.258], [-3.086, -1.867, 10.292], [-3.121, -6.857, 10.313], [-3.132, -4.959, 10.358], [-0.04, 0.022, 10.346], [-3.089, 0.013, 10.355], [-6.185, -4.953, 10.418], [-7.779, -9.31, 11.065], [-1.529, -2.502, 11.131], [-4.678, -2.381, 11.156], [-4.668, -7.485, 11.167], [-7.731, -7.432, 11.179], [-1.58, -4.436, 11.284], [-4.625, -4.269, 11.282], [-4.678, -9.374, 11.393], [-7.826, -9.513, 13.051], [-1.966, -5.268, 13.142], [-4.329, -3.743, 13.268], [-4.605, -6.199, 13.417], [-0.963, -0.411, 13.348], [-5.432, -8.557, 13.434], [-1.75, -2.789, 13.556], [-5.562, -1.936, 13.614], [-7.045, -7.013, 13.607], [-3.099, -7.879, 14.446], [-6.264, -4.52, 14.407], [-3.282, -1.128, 14.464], [-5.503, -0.354, 15.572], [-7.09, -8.661, 15.571], [-3.993, -5.323, 15.679], [-4.738, -9.495, 15.637], [-5.475, -7.017, 15.679], [-2.404, -3.709, 15.707], [-7.865, -6.14, 15.695], [-0.883, -2.012, 15.739], [-4.727, -2.871, 15.7], [-3.182, -1.196, 16.737], [-3.202, -7.824, 16.73], [-6.301, -4.504, 16.766], [-7.107, -7.046, 17.948], [-3.999, -3.73, 17.948], [-0.896, -0.397, 17.929], [-7.856, -9.487, 17.886], [-4.75, -6.175, 17.96], [-1.649, -2.858, 17.978], [-5.496, -8.624, 17.935], [-2.393, -5.314, 17.945], [-5.503, -1.986, 17.94], [-3.207, -1.185, 19.094], [-3.188, -7.833, 19.094], [-6.299, -4.521, 19.104], [-7.087, -8.636, 20.195], [-3.99, -5.328, 20.242], [-0.874, -2.001, 20.223], [-4.744, -9.49, 20.217], [-7.855, -6.173, 20.227], [-4.748, -2.859, 20.218], [-5.507, -0.392, 20.198], [-5.51, -7.027, 20.239], [-2.411, -3.72, 20.227], [-3.196, -1.197, 21.337], [-3.205, -7.82, 21.34], [-6.292, -4.526, 21.355], [-7.106, -7.033, 22.505], [-3.999, -3.732, 22.497], [-0.891, -0.41, 22.497], [-7.859, -9.488, 22.461], [-4.749, -6.174, 22.555], [-1.643, -2.86, 22.481], [-5.5, -8.62, 22.497], [-2.391, -5.316, 22.513], [-5.498, -1.995, 22.491], [-3.193, -1.198, 23.677], [-3.183, -7.827, 23.704], [-6.311, -4.509, 23.71]]}}], "run_times": ["structure search with the learned potential PET-MAD (225 atoms): 1,086 s on 16 vCPUs (AMD EPYC).", "r²SCAN relaxation in our DFT code (225 atoms): 916 s on 16 vCPUs (Intel Xeon).", "r²SCAN single point in our DFT code (225 atoms): 4,809 s on 16 vCPUs (Intel Xeon)."]}